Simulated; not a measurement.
{"material": "amorphous ZrO₂", "defect": "Zn in place of Zr", "method": "These results are calculated by density functional theory, in the hybrid HSE06 unless a key names another functional. The film is modelled by 6 periodic cells, with no surface, which were chosen from 12 for a low energy and a wide gap. First the learned potential PET-MAD-S 1.6 quenched them from the melt at about 70 K/ps, with springs to keep hot anions from pairing. r²SCAN then aged each by keeping whichever of over 100 local disturbances lowered it, and r²SCAN+rVV10 relaxed it to zero stress. Plain r²SCAN then relaxed its atoms once more. Each site is a random Zr atom of a cell. The film only relaxes about the defect, and isn't melted or annealed with it, so an impurity that was there during growth may be bonded otherwise. Our plane-wave PAW DFT code relaxed each charge at fixed volume and spin, first in r²SCAN (500 eV) from distorted starts and from the neighbouring charges' structures, and then in HSE06 (450 eV) from the best of those, at Γ. Spin–orbit coupling and zero-point motion are left out. Charged cells have Kumagai and Oba's correction, and vertical levels that of Gake et al., both in our own code, with the film's dielectric constants from perturbation theory in r²SCAN, at Γ in one to three of its cells.", "known_error": "In our tests, mostly on vacancies, H and main-group guests in oxides and nitrides, a site's thermodynamic level in HSE06 moved by 0.05 eV in VASP at the same structures (root mean square), by 0.2 in a cell four times as large, and by 0.2 with 60% more starts, which moved a mean of six sites by 0.1. Most hardly moved, and a few by 1 eV or more. Those starts moved HSE06's vertical levels by 0.4 eV, and formation energies in both HSE06 and r²SCAN by 0.2, apart from two sites in Si₃N₄. Where we compared them, HSE06's gaps of such cells lay from about 1.5 eV under measured ones (SiO₂ and AlN) to about 1 over (Nb₂O₅), so whether a level near an edge is in a real film's gap isn't settled.", "check_against_measurements": "In HSE06, eleven vertical levels in amorphous oxides were 0.9 eV from measured absorption, photoemission and detrapping energies (root mean square), which misses our bar of 0.6, though an absorption also has the attraction that these leave out. The error in a change was 1.2 eV, against 2.1 for predicting none. HSE06's thermodynamic levels in two silicate glasses failed against redox potentials in melts: under 80% of pairs were in order, and changes were worse than predicting none. A melt compensates each charge and these cells don't, and the errors follow the defect's charge, by about 1 eV for each unit.", "definitions": "A level is the Fermi level at which two relaxed charges are equal in energy, whatever barrier lies between them. A vertical level keeps the atoms of its first charge, and has no attraction between electron and hole. Each method's edges are its own highest filled and lowest empty levels of the same cell with nothing added. They can be tail states, and they and the film's own traps can lie on the miscoordinated atoms that a fast quench leaves. U is the level at which a charge gains an electron less that at which it loses one. It is given only at sites where every carrier is on or beside the defect, and the spin on the Zn changes in both steps with no bond between anions made or broken, so its mean needn't be the difference of the mean levels. A carrier counts as spread if under about half of it lies in a sphere of 15 atoms' volume. So small a cell can't hold a shallow, hydrogen-like state. A state with no unpaired electron is spin-restricted. Each method has its own state of each charge, which is the lowest that it found, except that one with a spread carrier has to be 0.7 eV lower to count, and one with a carrier trapped elsewhere 0.5 eV. Charges that weren't tried can be lower, as the film itself can trap further carriers. A bond is any contact within 0.45 Å of the covalent radii's sum that no third atom bridges at over 80°. Formation energies have the Fermi level at the method's own valence edge, and exchange atoms with hcp Zn and ω-Zr. They leave out what the glass itself gained, where undoing the defect shows a gain. If the Zn held all the change, its formal valence would be the charge plus 4. An atom's spin or share is that in its Voronoi cell.", "charges_tried": ["0", "−1", "−2"], "site": "2 of 6", "place_angstrom": [4.92, 5.52, 9.45], "bonds_of_the_Zr_that_was_there_in_r2scan": "O at 2.05, O at 2.09, O at 2.14, O at 2.15, O at 2.19, O at 2.23, O at 2.27 Å", "the_host_cells_atoms_by_number_of_bonds_in_r2scan": {"O": {"2": 3, "3": 43, "4": 26}, "Zr": {"5": 1, "6": 15, "7": 16, "8": 4}}, "structure_before_relaxing_made_from_the_r2scan_host": {"lattice_angstrom": [[10.861, 0.151, -0.11], [0.15, 10.76, 0.045], [-0.113, 0.045, 11.464]], "positions_angstrom": {"O1": [0.73, 4.31, 7.29], "O2": [6.19, 6.11, 2.67], "O3": [8.78, 1.59, 7.95], "O4": [4.35, 8.71, 2.46], "O5": [4.2, 3.57, 3.59], "O6": [9.13, 3.8, 9.23], "O7": [7.6, 9.47, 9.8], "O8": [1.07, 7.69, 3.89], "O9": [5.86, 8.81, 6.15], "O10": [7.68, 1.45, 10.52], "O11": [7.83, 4.8, 4.19], "O12": [6.76, 4.52, 10.33], "O13": [4.13, 9.44, 11.27], "O14": [4.54, 1.29, 11.32], "O15": [1.92, 7.58, 10.97], "O16": [0.41, 2.26, 9.18], "O17": [2.06, 2.89, 0.31], "O18": [6.11, 3.83, 1.19], "O19": [1.89, 5.22, 5.14], "O20": [6.24, 3.5, 5.52], "O21": [0.19, 0.56, 0.43], "O22": [4.6, 7.07, 7.99], "O23": [7.41, 7.14, 4.8], "O24": [0.77, 10.2, 3.79], "O25": [3.66, 10.44, 4.67], "O26": [0.07, 10.2, 6.84], "O27": [3.08, 10.4, 7.68], "O28": [3.69, 4.33, 6.91], "O29": [3.76, 1.9, 5.94], "O30": [10.2, -0.07, 9.42], "O31": [2.92, 2.02, 8.66], "O32": [1.68, 2.32, 4.25], "O33": [6.6, 6.89, 9.81], "O34": [0.8, 1.76, 6.66], "O35": [5.22, 6.02, 5.3], "O36": [10.17, 5.62, 4.28], "O37": [10.24, 1.79, 2.98], "O38": [8.07, 9.63, 7.39], "O39": [2.84, 6.3, 2.16], "O40": [9.06, 10.29, 1.9], "O41": [8.75, 6.04, 10.92], "O42": [6.71, 9.46, 3.83], "O43": [2.85, 5.44, 9.22], "O44": [2.15, 10.86, 10.16], "O45": [7.63, 2.49, 3.04], "O46": [9.8, 7.99, 6.16], "O47": [0.65, 5.04, 10.47], "O48": [8.58, 4.92, 1.79], "O49": [0.96, 8.74, 9.03], "O50": [7.55, 6.92, 7.42], "O51": [1.6, 6.89, 7.17], "O52": [6.26, 4.65, 7.89], "O53": [5.37, 1.07, 2.92], "O54": [9.03, 4.99, 6.86], "O55": [10.57, 6.73, 1.85], "O56": [10.1, 6.87, 8.51], "O57": [10.09, 3.06, 0.39], "O58": [6.09, 0.96, 6.67], "O59": [9.24, 8.35, 3.64], "O60": [0.41, 4.04, 2.4], "O61": [6.71, 10.44, 1.16], "O62": [7.72, 7.58, 1.28], "O63": [10.16, 8.82, 0.2], "O64": [8.83, 10.87, 4.72], "O65": [4.8, 6.33, 11.43], "O66": [9.67, 2.81, 5.3], "O67": [4.3, 3.73, 10.22], "O68": [3.55, 7.81, 4.91], "O69": [1.77, 8.99, 1.58], "O70": [2.76, 0.76, 2.15], "O71": [5.67, 1.89, 8.96], "O72": [5.43, 10.08, 8.53], "Zr73": [6.92, 5.76, 0.53], "Zr74": [5.48, 7.71, 4.08], "Zr75": [2.1, 3.29, 6.04], "Zr76": [3.45, 6.35, 6.39], "Zr77": [9.7, 1.86, 10.3], "Zr78": [2.2, 3.52, 9.95], "Zr79": [5.98, 2.73, 10.94], "Zr80": [10.01, 8.99, 7.95], "Zr81": [4.66, 10.47, 6.44], "Zr82": [8.51, 6.56, 3.11], "Zr83": [-0.11, 6.03, 6.3], "Zr84": [7.44, 0.43, 2.96], "Zr85": [0.94, 1.93, 1.68], "Zr86": [8.24, 5.58, 8.99], "Zr87": [8.14, 9.26, 0.3], "Zr88": [8.09, 9.03, 5.37], "Zr89": [9.41, 3.56, 3.41], "Zr90": [4.7, 10.61, 1.38], "Zr91": [6.38, 8.25, 8.31], "Zr92": [7.22, 0.53, 8.55], "Zr93": [1.25, 6.65, 9.27], "Zr94": [5.25, 2.88, 7.09], "Zr95": [7.05, 5.39, 6.02], "Zr96": [2.51, 9.1, 3.61], "Zr97": [10.63, 8.91, 2.32], "Zr98": [10.33, 5.08, 0.46], "Zr99": [10.6, 0.93, 4.9], "Zr100": [3.9, 0.38, 9.58], "Zr101": [9.94, 3.18, 7.4], "Zr102": [0.9, 9.53, 11.03], "Zr103": [3.56, 7.54, 0.77], "Zr104": [1.12, 0.43, 8.23], "Zr105": [6.09, 3.96, 3.24], "Zr106": [1.28, 5.77, 3.23], "Zr107": [3.61, 1.68, 3.81], "Zn108": [4.92, 5.52, 9.45]}}, "gap_in_hse06_ev": 5.35, "gap_in_r2scan_ev": 4.2, "levels": [{"charges": "0/−1", "above_valence_edge_in_hse06_ev": 2.4, "below_conduction_edge_in_hse06_ev": 2.95, "above_valence_edge_in_r2scan_ev": 1.31, "notes_on_hse06": ["Here the spin changes on the atoms beside the Zn, and hardly on the Zn itself."]}, {"charges": "−1/−2", "above_valence_edge_in_hse06_ev": 1.18, "below_conduction_edge_in_hse06_ev": 4.17, "above_valence_edge_in_r2scan_ev": 0.54, "notes_on_hse06": ["Here the spin changes on the atoms beside the Zn, and hardly on the Zn itself."]}, {"charges": "0/−2", "above_valence_edge_in_hse06_ev": 1.79, "below_conduction_edge_in_hse06_ev": 3.56, "above_valence_edge_in_r2scan_ev": 0.92}], "vertical_levels": [{"from_charge": "−1", "to_charge": "−2", "above_valence_edge_in_hse06_ev": 2.74, "below_conduction_edge_in_hse06_ev": 2.61}, {"from_charge": "−2", "to_charge": "−1", "above_valence_edge_in_hse06_ev": 0.19, "below_conduction_edge_in_hse06_ev": 5.16}], "states_in_hse06": [{"charge": "0", "unpaired_electrons": 0, "carriers": "on or beside the defect", "lowest_of_the_charges_tried_at_fermi_levels": "below 1.79 eV", "formation_energy_in_r2scan_ev": 9.02, "bonds_of_the_added_Zn": "O at 1.94, O at 2.02, O at 2.04, O at 2.05 Å", "new_bonds_between_anions": ["O31–O67 at 1.44 Å"], "other_minima": [{"uncorrected_energy_over_this_in_hse06_ev": 0.4, "unpaired_electrons": 0, "carriers": "some trapped elsewhere in the film"}, {"uncorrected_energy_over_this_in_hse06_ev": 1.13, "unpaired_electrons": 2, "carriers": "some trapped elsewhere in the film"}], "unpaired_electrons_tried_in_either_method": [0, 2], "starts": {"HSE06": 3, "r²SCAN": 18}, "largest_force_ev_per_angstrom": 0.018, "relaxed_positions_of_atoms_that_moved_over_0.15_angstrom": {"O5": [4.32, 3.51, 3.3], "O7": [8.02, 9.56, 9.66], "O12": [6.28, 4.71, 10.11], "O17": [2.07, 3.04, 0.44], "O18": [6.22, 3.83, 1.02], "O20": [6.08, 3.54, 5.32], "O26": [-0.14, 10.2, 6.91], "O27": [3.12, 10.71, 7.79], "O31": [3.34, 2.37, 9.09], "O32": [1.83, 2.53, 4.16], "O33": [6.81, 7.21, 10.02], "O38": [7.95, 9.64, 7.29], "O41": [8.53, 5.68, 10.96], "O43": [2.69, 5.44, 9.41], "O46": [9.73, 7.96, 6.33], "O47": [0.48, 5.13, 10.51], "O50": [7.39, 6.83, 7.46], "O52": [6.66, 4.33, 7.69], "O56": [9.97, 6.99, 8.75], "O61": [6.71, 10.27, 1.11], "O65": [4.74, 6.51, 11.5], "O67": [4.03, 3.35, 9.88], "Zr73": [6.76, 5.84, 0.45], "Zr78": [1.91, 3.65, 10.09], "Zr79": [6.01, 2.77, 10.75], "Zr80": [9.76, 8.98, 8.2], "Zr86": [8.05, 5.5, 8.97], "Zr99": [10.5, 0.85, 4.98], "Zr100": [3.91, 0.25, 9.71], "Zr104": [0.97, 0.32, 8.19], "Zr105": [6.21, 3.93, 3.1], "Zn108": [4.59, 5.76, 9.61]}}, {"charge": "−1", "unpaired_electrons": 1, "carriers": "on or beside the defect", "formation_energy_in_r2scan_ev": 10.32, "correction_included_in_hse06_ev": 0.19, "bonds_of_the_added_Zn": "O at 1.93, O at 1.99, O at 2.03, O at 2.04, O at 2.31 Å", "atoms_with_most_spin": [{"atom": "O67", "spin": 0.79, "from_the_added_atom_angstrom": 2.3, "bonds": "Zr at 2.14, Zr at 2.15, Zn at 2.31 Å"}], "other_minima": [{"uncorrected_energy_over_this_in_hse06_ev": -0.09, "unpaired_electrons": 1, "carriers": "some trapped elsewhere in the film"}, {"uncorrected_energy_over_this_in_hse06_ev": 2.61, "unpaired_electrons": 1, "carriers": "some trapped elsewhere in the film"}], "unpaired_electrons_tried_in_either_method": [1], "starts": {"HSE06": 4, "r²SCAN": 13}, "largest_force_ev_per_angstrom": 0.035, "relaxed_positions_of_atoms_that_moved_over_0.15_angstrom": {"O5": [4.42, 3.48, 3.14], "O7": [8.12, 9.7, 9.66], "O10": [7.63, 1.62, 10.41], "O12": [6.33, 4.88, 10.04], "O13": [3.95, 9.5, 11.37], "O14": [4.7, 1.35, 11.28], "O18": [6.37, 3.89, 0.98], "O19": [1.99, 5.29, 5.25], "O20": [6.07, 3.58, 5.25], "O22": [4.59, 7.15, 8.2], "O24": [0.74, 10.09, 3.94], "O26": [-0.08, 10.21, 6.94], "O30": [10.33, 0.01, 9.45], "O32": [1.94, 2.7, 4.22], "O33": [6.85, 7.59, 10.33], "O35": [5.24, 6.12, 5.51], "O37": [10.47, 1.77, 3.08], "O38": [7.94, 9.62, 7.33], "O40": [9.05, 10.13, 1.85], "O41": [8.57, 5.72, 10.96], "O45": [7.75, 2.36, 2.97], "O46": [9.74, 7.95, 6.36], "O48": [8.7, 4.82, 1.93], "O50": [7.31, 6.78, 7.61], "O52": [6.79, 4.19, 7.64], "O53": [5.43, 0.91, 2.92], "O54": [9.14, 5.11, 6.87], "O56": [9.96, 7.01, 8.79], "O59": [9.33, 8.26, 3.73], "O61": [6.7, 10.24, 1.06], "O62": [7.91, 7.47, 1.38], "O65": [4.76, 6.52, 11.56], "O67": [4.02, 3.71, 10.53], "O71": [5.56, 1.98, 8.88], "O72": [5.48, 10.13, 8.67], "Zr73": [6.81, 5.93, 0.48], "Zr74": [5.47, 7.74, 4.23], "Zr76": [3.48, 6.36, 6.58], "Zr78": [2.0, 3.56, 9.84], "Zr79": [6.01, 2.91, 10.75], "Zr80": [9.81, 9.05, 8.22], "Zr84": [7.43, 0.28, 2.88], "Zr87": [8.15, 9.07, 0.17], "Zr91": [6.3, 8.23, 8.5], "Zr94": [5.34, 2.93, 6.95], "Zr99": [10.49, 0.79, 4.99], "Zr100": [3.89, 0.56, 9.52], "Zr103": [3.48, 7.62, 0.88], "Zr105": [6.31, 3.91, 3.08], "Zn108": [4.55, 5.81, 9.72]}}, {"charge": "−2", "unpaired_electrons": 0, "lowest_of_the_charges_tried_at_fermi_levels": "above 1.79 eV", "formation_energy_in_r2scan_ev": 10.87, "correction_included_in_hse06_ev": 0.52, "bonds_of_the_added_Zn": "O at 2.00, O at 2.00, O at 2.03, O at 2.07, O at 2.15 Å", "unpaired_electrons_tried_in_either_method": [0], "starts": {"HSE06": 2, "r²SCAN": 9}, "largest_force_ev_per_angstrom": 0.022, "relaxed_positions_of_atoms_that_moved_over_0.15_angstrom": {"O5": [4.4, 3.46, 3.17], "O7": [8.14, 9.72, 9.66], "O10": [7.63, 1.66, 10.36], "O12": [6.51, 4.93, 10.08], "O13": [4.0, 9.47, 11.36], "O14": [4.69, 1.32, 11.29], "O18": [6.32, 3.91, 0.99], "O20": [6.06, 3.57, 5.26], "O22": [4.61, 7.13, 8.24], "O24": [0.75, 10.1, 3.95], "O26": [-0.07, 10.23, 6.95], "O30": [10.33, 0.04, 9.46], "O32": [1.92, 2.65, 4.18], "O33": [6.85, 7.65, 10.38], "O35": [5.22, 6.11, 5.56], "O37": [10.44, 1.76, 3.07], "O40": [9.05, 10.13, 1.87], "O41": [8.67, 5.84, 10.97], "O43": [2.68, 5.47, 9.02], "O45": [7.73, 2.37, 2.96], "O46": [9.72, 7.97, 6.36], "O48": [8.67, 4.84, 1.91], "O50": [7.31, 6.78, 7.64], "O52": [6.75, 4.18, 7.67], "O53": [5.43, 0.9, 2.92], "O56": [9.96, 7.02, 8.77], "O59": [9.32, 8.25, 3.75], "O61": [6.72, 10.24, 1.07], "O62": [7.91, 7.48, 1.41], "O65": [4.78, 6.49, 11.56], "O67": [4.13, 3.79, 10.27], "O68": [3.51, 7.81, 5.07], "O71": [5.55, 1.92, 8.87], "O72": [5.5, 10.1, 8.66], "Zr73": [6.86, 5.93, 0.48], "Zr74": [5.45, 7.71, 4.26], "Zr76": [3.45, 6.33, 6.66], "Zr79": [5.89, 2.98, 10.7], "Zr80": [9.82, 9.08, 8.21], "Zr84": [7.44, 0.27, 2.89], "Zr87": [8.15, 9.07, 0.17], "Zr91": [6.3, 8.21, 8.53], "Zr99": [10.49, 0.8, 4.98], "Zr105": [6.28, 3.92, 3.08], "Zn108": [4.53, 5.71, 9.74]}}]}